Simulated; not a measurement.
{"formula": "RbCl3", "space_group": "Pnma", "property": "band gap under pressure", "method": {"name": "r²SCAN+rVV10, from cells of slightly less and more volume with the shape and atoms relaxed, at 0 K", "program": "dft", "known_error": "In our tests of r²SCAN on nine mostly stiff crystals without moments, the gap's dE/d ln V was on average 1.0 eV from the measured one and its dE/dP 7 meV per GPa, though a soft crystal's error per GPa can be many times that."}, "notes": ["The remaining notes are on the crystal's structure and ground state.", "DFT overbinds the Cl₃⁻ ion. In our test of the free ion, Cl⁻ and Cl₂ bind by 1.07 eV in CCSD(T), but by 1.50 in r²SCAN and 1.29 in HSE06. So a crystal that holds it can seem more stable than it is, by about that difference for each ion. In our tests on three salts of Br₃⁻ and I₃⁻, which are measured from the solid halogens, r²SCAN and HSE06 differed by under 0.1 eV, against 0.6 to 0.7 for those of F₃⁻.", "The gap of a halide in r²SCAN+rVV10 is typically 25 to 35% too narrow, by our tests."], "caution": "Some of these results are doubtful; see the notes after them.", "structure": {"cell": {"a": 9.14, "b": 5.891, "c": 8.618}, "sites": [["Rb", "4c", 0.181, 0.25, 0.044], ["Cl", "4c", 0.1219, 0.25, 0.5628], ["Cl", "4c", 0.3279, 0.25, 0.3804], ["Cl", "4c", 0.4423, 0.25, 0.7692]], "relaxed_in": "r²SCAN+rVV10", "starting_structure": "a guess, made by putting other elements into another crystal's structure, and relaxing or resizing it with learned potentials"}, "values": {"gap_slope_with_pressure_meV_per_GPa": -14.6, "gap_slope_with_log_volume_eV": 0.22, "least_direct_gap_slope_with_log_volume_eV": 0.02, "hydrostatic_bulk_modulus_GPa": 15.3}, "ground_state": {"method": "r²SCAN+rVV10", "program": "dft", "energy_above_hull_meV_per_atom": 0, "band_gap_eV": 2.9, "magnetic_order": "none"}, "notes_on_the_results": {"notes": ["With 2% less and more volume (steps of 0.02 in ln V), and the shape and atoms relaxed, the pressure changes by +0.32 and −0.29 GPa, which is a bulk modulus of 15.3 GPa. Each 1% of volume changes a by 0.31%, b by 0.41% and c by 0.28%.", "The r²SCAN+rVV10 gap changes by −5 meV when squeezed and by +4 meV when stretched, so dE/d ln V is 0.22 eV and dE/dP is −14.6 meV per GPa.", "The least direct gap changes by −1 meV when squeezed and by 0 meV when stretched, so its dE/d ln V is 0.02 eV and its dE/dP is −1.4 meV per GPa.", "A slope of under 1 eV in the volume is within the method's error, so even its sign is unsure."]}, "run_times": {"this_property": ["r²SCAN+rVV10 relaxation in a fixed cell, 6 runs (16 atoms, 90 k-points): from 6 s (1 step) to 24 s (4 steps) on 16 vCPUs, summing to 1.7 min.", "r²SCAN+rVV10 single point with band energies, 3 runs (16 atoms, 24 k-points, bands at 50 k-points): 6 to 14 s each on 16 vCPUs, summing to 29 s.", "Together these used 35 vCPU-minutes."]}}